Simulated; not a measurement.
{"property": "hyperfine couplings of a paramagnetic defect, as ESR and ENDOR would see them", "host": "monoclinic HfO₂", "formula": "HfO2", "defect": "Tc on a site of Hf", "symbol": "Tc_Hf", "charge": 2, "spin_S": "1/2", "method": "Every coupling is calculated by DFT, and not measured, in the plane-wave PAW program VASP 6.6.1 (a patched build), with the tensors as in Szász, Hornos, Marsman and Gali (Phys. Rev. B 88, 075202). Each is under its method's name: the screened hybrid HSE06; DD-PBE0, an unscreened hybrid with a share of 1/ε∞ = 0.22 of exact exchange (with ε∞ from r²SCAN in our DFT code); the meta-GGA r²SCAN; or the GGA PBEsol. With less exact exchange a trapped carrier tends to spread further. The cell has 144 sites, on r²SCAN's lattice from our DFT code, with the Γ point alone, a cutoff of 400 eV and the PAW files Hf_sv, O and Tc_sv_GW. The starting structure and the spin came from an earlier search over sites, shapes and spins, in r²SCAN and HSE06 in our DFT code. HSE06 relaxed it at that spin, aiming at forces under 0.05 eV/Å. Each method was then made self-consistent at that one structure and spin, from HSE06's orbitals. The contact term includes VASP's perturbative term for the core's polarisation at O and Tc, which VASP finds with a GGA's potential in every method. It leaves out the frozen core's polarisation at Hf. No quadrupole coupling is given for Hf, as the field gradient there depends too much on the PAW file or on spin–orbit coupling. The calculation is scalar-relativistic, with no spin–orbit coupling, and so has no g shift and no orbital term. It has no vibrations either. Nuclear spins, moments and abundances are from EasySpin's table, after Stone (IAEA INDC(NDS)-0658 and 0650).", "lab_check": "For transition-metal guests' own nuclei, the method missed its check against 28 measured couplings: HSE06's median error in a coupling's size was 39%, with 8 within 30%. DD-PBE0's was 39%, r²SCAN's 51% and PBEsol's 48%. Even the 16 d³ and d⁵ ions of V to Fe, which have little orbital moment, were all too small in size in HSE06, by 30 to 57%. The 5 d⁷ and d⁸ ions of Co, Ni and Cu, whose orbital term is left out, were all too large, by 15 to 216%. For nuclei other than transition-metal guests' own, the method passed its check against 73 measured couplings of 45 centres: HSE06's median error in a coupling's size was 7%, with 65 within 30%. DD-PBE0's was 7%, r²SCAN's 10% and PBEsol's 19%. HSE06's median error in 16 measured quadrupole couplings' sizes was 8%, and 58 of 71 centres had the point group of their source's model. Signs weren't checked, and many of the measured values were read from abstracts or from others' tables. Another 8 measured centres have no finished calculation.", "known_error": "In tests in HSE06 on a few centres, the largest coupling of the atom with the most spin changed by up to 7% in a cell twice as large (5 centres, in SiC, AlN, Si₃N₄ and HfO₂), by up to 3% with a higher cutoff and finer grids (9 centres), and by under 1% when relaxed further (10). In the first two of those tests, weaker couplings changed by up to 11% and 6%. All of those were at the Γ point. For five more centres in smaller cells of InGaZnO₄, In₂O₃ and ZnO, three of them at a mean-value point, the higher cutoff and finer grids changed none by over 4%. In narrower gaps the spin reaches further, and the errors are larger: for Se⁺ in Si, in PBEsol, 512 sites on a mesh changed the nearest Si's coupling by about 20%, and a weaker one by over a factor of two. Each PAW file was tested on a few small radicals or free ions, against all-electron X2C in PySCF in the same functional, with the coupling's operator by our own code. Each isotope below has VASP's error in a for the worst test with s-like spin, and for the worst with pure p or d spin, whose a comes from polarisation alone, where there was such a test. Those errors are percentages of the all-electron HSE06 value, and a positive one lies on the side away from zero. With p or d spin, much of r²SCAN's and PBEsol's difference from HSE06 in a is this error in the core's treatment, so b and the atoms' spins compare the functionals more fairly. The field gradients weren't tested in that way. Quadrupole couplings of B, Zn, Ga, Ge and In may be somewhat off. Searching 47 defects again, with three times the random moves, found a state that was over 0.1 eV lower at 5 of their 154 stable charges (3%), all in oxides.", "definitions": "Couplings are for H = S·A·I, with the state's whole spin S, and include the sign of the isotope's magnetic moment. The isotropic part a is the contact term. The axial part b is half of the dipolar principal value of largest size, so an axial tensor has a + 2b along its axis and a − b across it. At g = 2, 28.0 MHz splits a line by 1 mT. Vzz is the electric field gradient's principal value of largest size, and η is |Vxx − Vyy|/|Vzz|. In the methods other than HSE06, b and Vzz are from the principal values whose axes lie nearest to HSE06's. An atom's spin is the net spin, in electrons, of all the space that is nearer to it than to any other atom, so a vacancy's is shared among its neighbours. The parts by angular momentum are those within its PAW sphere, which misses much of a diffuse orbital and can take in some of a neighbour's. Places are in Å from the defect's middle. They and the axes are in the Cartesian frame of the primitive cell below. A small v is a vacancy.", "notes": ["Spin lies in the d shell of Tc. Except in high-spin d⁵ and octahedral d³, the missing orbital term can change its couplings by up to a factor of three, or even their sign."], "structure_in_HSE06": {"in_words": "One Tc lies on a 7-fold site of Hf, with 7 O at 1.82 to 2.27 Å.", "atoms_as_element_x_y_z_spin": ["Tc 0.00 0.00 0.00 0.82", "O 1.06 -1.33 -0.66 0.02", "O 1.48 1.11 0.24 0.06", "O 0.66 -0.55 1.78 0.01", "O -1.49 -0.98 0.89 0.02", "O -0.60 1.42 -1.27 0.04", "O -1.10 -0.94 -1.57 -0.01", "O -1.10 1.58 1.21 0.01"]}, "spin_on_all_atoms_by_element": {"HSE06": {"Hf": 0.01, "O": 0.17, "Tc": 0.82}, "DD-PBE0": {"Hf": 0.02, "O": 0.18, "Tc": 0.81}, "r²SCAN": {"Hf": 0.02, "O": 0.19, "Tc": 0.79}, "PBEsol": {"Hf": 0.03, "O": 0.27, "Tc": 0.71}}, "isotopes": {"⁹⁹Tc": {"I": "9/2", "γ/2π_MHz/T": 9.629, "Q_barn": -0.129, "natural_abundance_percent": 0.0, "tests_on_radicals": {"with pure d spin": {"all_electron_a_in_HSE06_MHz": -621, "VASP's_error_percent": {"HSE06": 1, "r²SCAN": 2, "PBEsol": 0}}}}, "¹⁷O": {"I": "5/2", "γ/2π_MHz/T": -5.774, "Q_barn": -0.0256, "natural_abundance_percent": 0.038, "tests_on_radicals": {"with s-like spin": {"all_electron_a_in_HSE06_MHz": -275, "VASP's_error_percent": {"HSE06": 3, "r²SCAN": 15, "PBEsol": 6}}, "with pure p spin": {"all_electron_a_in_HSE06_MHz": -58.8, "VASP's_error_percent": {"HSE06": 5, "r²SCAN": 69, "PBEsol": 19}}, "VASP's_error_in_b_in_HSE06_percent": 2}}, "¹⁷⁷Hf": {"I": "7/2", "γ/2π_MHz/T": 1.728, "Q_barn": 3.37, "natural_abundance_percent": 18.6, "tests_on_radicals": {"with pure d spin": "none", "with s-like spin": {"all_electron_a_in_HSE06_MHz": 511, "VASP's_error_percent": {"HSE06": 10, "r²SCAN": 10, "PBEsol": 12}}, "VASP's_error_in_b_in_HSE06_percent": -7}}}, "about_the_shells": "No symmetry was imposed on the runs. The approximate point group has those of the crystal's operations that keep the nearby atoms within 0.07 Å (0.2 Å in a flexible network, if its bonds match), and the main spins and their couplings within 15%, in HSE06 or on a mesh if one was run. Spins and tensors are averaged over it, since the supercell and its k-point often have less symmetry than the defect. Where they split like nuclei by more than that, the group found is too low. A shell is the nuclei of one element that lie about as far from the defect's middle and whose principal values match within about 5% of the largest, by symmetry or by chance. Its values are their mean, and its place, neighbours and axis are those of one of them. Only the defect's own atoms, those with the most spin and the most strongly coupled are given, and none that lies nearly as close to the defect's image in the next cell. The values are for one frozen structure, whose spin can be gathered on fewer atoms than ESR finds. A real centre that hops or tunnels between like distortions shows their average, and one on another of the host's sites may differ.", "approximate_point_group": "C1", "shells": [{"nucleus": "⁹⁹Tc", "count": 1, "role": "the defect's own and the one with the most spin in HSE06", "place_Å": "0.00 0.00 0.00", "neighbours": "7 O at 1.82 to 2.27 Å", "spin_on_each_atom": {"HSE06": 0.816, "DD-PBE0": 0.805, "r²SCAN": 0.791, "PBEsol": 0.706}, "spin_in_its_sphere_in_HSE06": {"s": 0.004, "p": 0.004, "d": 0.789}, "isotropic_a_MHz": {"HSE06": -315, "DD-PBE0": -320, "r²SCAN": -303, "PBEsol": -201}, "core's_part_of_a_in_HSE06_MHz": -87.4, "axial_b_MHz": {"HSE06": 137, "DD-PBE0": 136, "r²SCAN": 125, "PBEsol": 126}, "principal_values_in_HSE06_MHz": [-505, -400, -40.3], "axis_of_b_in_HSE06": "0.95 -0.23 0.23", "quadrupole_coupling_eQVzz/h_MHz": {"HSE06": 63.2, "DD-PBE0": 62.7, "r²SCAN": 59.2, "PBEsol": 57.9}, "η_in_HSE06": 0.47}, {"nucleus": "¹⁷O", "count": 1, "place_Å": "1.48 1.11 0.24", "from_the_nearest_atom_with_the_most_spin_Å": 1.86, "neighbours": "1 Tc at 1.86 Å and 2 Hf at 2.23 to 2.27 Å", "spin_on_each_atom": {"HSE06": 0.06, "DD-PBE0": 0.061, "r²SCAN": 0.055, "PBEsol": 0.067}, "spin_in_its_sphere_in_HSE06": {"s": 0.001, "p": 0.041}, "isotropic_a_MHz": {"HSE06": -3.88, "DD-PBE0": -3.57, "r²SCAN": -6.47, "PBEsol": -1.39}, "core's_part_of_a_in_HSE06_MHz": 7.37, "axial_b_MHz": {"HSE06": -13.6, "DD-PBE0": -13.5, "r²SCAN": -12.8, "PBEsol": -12.2}, "principal_values_in_HSE06_MHz": [-31.0, 11.9, 7.46], "axis_of_b_in_HSE06": "-0.33 0.93 -0.13", "quadrupole_coupling_eQVzz/h_MHz": {"HSE06": -5.12, "DD-PBE0": -5.03, "r²SCAN": -4.69, "PBEsol": -4.2}, "η_in_HSE06": 0.38}, {"nucleus": "¹⁷⁷Hf", "count": 1, "place_Å": "0.38 -2.12 -2.65", "from_the_nearest_atom_with_the_most_spin_Å": 3.42, "neighbours": "7 O at 2.04 to 2.25 Å", "spin_on_each_atom": {"HSE06": 0.005, "DD-PBE0": 0.005, "r²SCAN": 0.006, "PBEsol": 0.006}, "spin_in_its_sphere_in_HSE06": {"p": 0.001, "d": 0.003}, "isotropic_a_MHz": {"HSE06": 19.7, "DD-PBE0": 19.9, "r²SCAN": 20.8, "PBEsol": 22.2}, "axial_b_MHz": {"HSE06": 1.65, "DD-PBE0": 1.68, "r²SCAN": 1.68, "PBEsol": 1.98}, "principal_values_in_HSE06_MHz": [23.0, 18.2, 17.8], "axis_of_b_in_HSE06": "0.06 0.53 0.85"}, {"nucleus": "¹⁷O", "count": 1, "place_Å": "1.06 -1.33 -0.66", "from_the_nearest_atom_with_the_most_spin_Å": 1.82, "neighbours": "1 Tc at 1.82 Å and 2 Hf at 2.24 to 2.25 Å", "spin_on_each_atom": {"HSE06": 0.022, "DD-PBE0": 0.025, "r²SCAN": 0.033, "PBEsol": 0.048}, "spin_in_its_sphere_in_HSE06": {"p": 0.003}, "isotropic_a_MHz": {"HSE06": 1.8, "DD-PBE0": 1.75, "r²SCAN": -1.7, "PBEsol": 1.31}, "core's_part_of_a_in_HSE06_MHz": 1.19, "axial_b_MHz": {"HSE06": -12.1, "DD-PBE0": -11.9, "r²SCAN": -11.4, "PBEsol": -10.6}, "principal_values_in_HSE06_MHz": [-22.4, 21.1, 6.64], "axis_of_b_in_HSE06": "0.58 0.28 0.76", "quadrupole_coupling_eQVzz/h_MHz": {"HSE06": 5.15, "DD-PBE0": 5.1, "r²SCAN": 4.89, "PBEsol": 4.44}, "η_in_HSE06": 0.48}, {"nucleus": "¹⁷O", "count": 1, "place_Å": "-0.60 1.42 -1.27", "from_the_nearest_atom_with_the_most_spin_Å": 2.0, "neighbours": "1 Tc at 2.00 Å and 3 Hf at 2.22 to 2.38 Å", "spin_on_each_atom": {"HSE06": 0.038, "DD-PBE0": 0.04, "r²SCAN": 0.043, "PBEsol": 0.054}, "spin_in_its_sphere_in_HSE06": {"p": 0.023}, "isotropic_a_MHz": {"HSE06": -2.09, "DD-PBE0": -1.98, "r²SCAN": -6.1, "PBEsol": -1.17}, "core's_part_of_a_in_HSE06_MHz": 4.26, "axial_b_MHz": {"HSE06": -9.61, "DD-PBE0": -9.64, "r²SCAN": -9.71, "PBEsol": -9.68}, "principal_values_in_HSE06_MHz": [-21.3, 10.2, 4.81], "axis_of_b_in_HSE06": "0.88 0.25 -0.42", "quadrupole_coupling_eQVzz/h_MHz": {"HSE06": -5.51, "DD-PBE0": -5.43, "r²SCAN": -5.09, "PBEsol": -4.63}, "η_in_HSE06": 0.27}, {"nucleus": "¹⁷O", "count": 1, "place_Å": "-1.49 -0.97 0.89", "from_the_nearest_atom_with_the_most_spin_Å": 1.99, "neighbours": "1 Tc at 1.99 Å and 3 Hf at 2.21 to 2.33 Å", "spin_on_each_atom": {"HSE06": 0.021, "DD-PBE0": 0.022, "r²SCAN": 0.023, "PBEsol": 0.03}, "spin_in_its_sphere_in_HSE06": {"p": 0.008}, "isotropic_a_MHz": {"HSE06": -0.95, "DD-PBE0": -0.94, "r²SCAN": -3.37, "PBEsol": -0.38}, "core's_part_of_a_in_HSE06_MHz": 1.67, "axial_b_MHz": {"HSE06": -6.35, "DD-PBE0": -6.3, "r²SCAN": -5.85, "PBEsol": -5.75}, "principal_values_in_HSE06_MHz": [-13.6, 8.58, 2.23], "axis_of_b_in_HSE06": "0.87 -0.42 0.25", "quadrupole_coupling_eQVzz/h_MHz": {"HSE06": -5.1, "DD-PBE0": -5.03, "r²SCAN": -4.77, "PBEsol": -4.3}, "η_in_HSE06": 0.51}, {"nucleus": "¹⁷O", "count": 1, "place_Å": "0.66 -0.55 1.78", "from_the_nearest_atom_with_the_most_spin_Å": 1.98, "neighbours": "1 Tc at 1.98 Å and 2 Hf at 2.10 to 2.12 Å", "spin_on_each_atom": {"HSE06": 0.012, "DD-PBE0": 0.013, "r²SCAN": 0.014, "PBEsol": 0.021}, "spin_in_its_sphere_in_HSE06": {"p": 0.002}, "isotropic_a_MHz": {"HSE06": -0.07, "DD-PBE0": -0.14, "r²SCAN": -1.7, "PBEsol": -0.32}, "core's_part_of_a_in_HSE06_MHz": 0.52, "axial_b_MHz": {"HSE06": -4.83, "DD-PBE0": -4.78, "r²SCAN": -4.47, "PBEsol": -4.34}, "principal_values_in_HSE06_MHz": [-9.74, 7.52, 2.0], "axis_of_b_in_HSE06": "0.83 -0.43 -0.35", "quadrupole_coupling_eQVzz/h_MHz": {"HSE06": -5.35, "DD-PBE0": -5.27, "r²SCAN": -4.96, "PBEsol": -4.56}, "η_in_HSE06": 0.31}, {"nucleus": "¹⁷⁷Hf", "count": 1, "place_Å": "2.43 0.49 2.20", "from_the_nearest_atom_with_the_most_spin_Å": 3.32, "neighbours": "7 O at 2.02 to 2.27 Å", "spin_on_each_atom": {"HSE06": 0.001, "DD-PBE0": 0.001, "r²SCAN": 0.001, "PBEsol": 0.002}, "isotropic_a_MHz": {"HSE06": 8.16, "DD-PBE0": 8.28, "r²SCAN": 8.42, "PBEsol": 9.08}, "axial_b_MHz": {"HSE06": 0.73, "DD-PBE0": 0.74, "r²SCAN": 0.7, "PBEsol": 0.84}, "principal_values_in_HSE06_MHz": [9.62, 7.62, 7.24], "axis_of_b_in_HSE06": "0.66 0.17 0.73"}], "agreement_between_methods": {"about": "Each is against HSE06. The overlap is 1 − Σ|s − s′|/Σ(|s| + |s′|) over all atoms, and is 1 where their spins are the same. The counts and the mean are over the shells above that have a principal value of 5 MHz or more in HSE06, and the mean is of the changes' sizes, in the principal value whose axis lies nearest to that of HSE06's largest. DD-PBE0 has nearly HSE06's share of exact exchange in this host, so their agreement is little test.", "DD-PBE0": {"overlap_of_the_atoms'_spins": 0.99, "shells_with_the_same_sign_of_a": "8 of 8", "same_strongest_shell": true, "mean_change_in_the_largest_principal_value_percent": 1}, "r²SCAN": {"overlap_of_the_atoms'_spins": 0.97, "shells_with_the_same_sign_of_a": "7 of 8", "same_strongest_shell": true, "mean_change_in_the_largest_principal_value_percent": 8}, "PBEsol": {"overlap_of_the_atoms'_spins": 0.89, "shells_with_the_same_sign_of_a": "8 of 8", "same_strongest_shell": true, "mean_change_in_the_largest_principal_value_percent": 13}}, "host_crystal": {"space_group": "P2_1/c", "primitive_cell_Å": ["5.1136 0.0000 -0.0068", "0.0000 5.1816 0.0000", "-0.8647 0.0000 5.2237"], "supercell_matrix": [[-1, 2, -1], [1, 2, 1], [2, -1, -1]], "nearest_image_Å": 12.4}, "run_times": ["a rough start in PBEsol or PBEsol+U, an HSE06 relaxation, and the couplings in HSE06 and then in the three other methods, in VASP (144 atoms): 8,811 s on 16 vCPUs (AMD EPYC)."]}